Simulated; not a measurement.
{"formula": "KAu(NO3)4", "space_group": "P2_1/c", "property": "elastic stiffness", "method": {"name": "r²SCAN, from the stresses under strains of about 1% with the atoms relaxed, at 0 K", "program": "dft", "known_error": "In our tests of r²SCAN on semiconductors and insulators without moments, the bulk modulus was typically 6% from the measured one (167 crystals), and the shear modulus 4%, mostly too high (57)."}, "notes": ["The constants are the independent ones, in Voigt's notation, with x along a and y in the plane of a and b.", "The first three moduli are a polycrystal's, as Hill's means of Reuss's and Voigt's bounds, and they give the sound speeds and the Debye temperature. The hydrostatic bulk modulus is a single crystal's, in the limit of zero pressure. The minimum conductivity is Cahill's estimate of what vibrations alone would carry in the same solid fully disordered, at high temperature, and isn't the crystal's.", "An elastically stable crystal can still have unstable vibrations.", "The values leave out spin–orbit coupling.", "The remaining notes are on the crystal's structure and ground state.", "In our tests on compounds of Rh, Ir, Pd, Pt or Au with oxygen or a halogen, the gap in r²SCAN was typically 30 to 50% narrower than HSE06's, which may itself be too wide."], "caution": "Some of these results are doubtful; see the notes after them.", "values": {"bulk_modulus_GPa": 11.3, "shear_modulus_GPa": 4.7, "young_modulus_GPa": 12.4, "poisson_ratio": 0.32, "elastically_stable": true, "elastic_constants_GPa": {"C11": 20.5, "C12": 11.7, "C13": 6.0, "C22": 17.0, "C23": 7.5, "C33": 16.0, "C44": 3.2, "C55": 6.2, "C66": 8.4, "C15": -1.3, "C25": -1.1, "C35": 3.2, "C46": -2.3}, "density_g_per_cm3": 3.08, "hydrostatic_bulk_modulus_GPa": 11.0, "bulk_modulus_bounds_GPa": [11.0, 11.5], "shear_modulus_bounds_GPa": [4.0, 5.4], "universal_anisotropy_index": 1.9, "bulk_over_shear_modulus": 2.39, "young_moduli_along_x_y_z_GPa": [12.3, 8.8, 10.4], "linear_compressibilities_along_x_y_z_per_TPa": [21.2, 22.4, 47.3], "longitudinal_sound_speed_km_per_s": 2.39, "transverse_sound_speed_km_per_s": 1.24, "mean_sound_speed_km_per_s": 1.39, "debye_temperature_K": 169, "minimum_lattice_thermal_conductivity_W_per_m_K": 0.46}, "measured": ["Measured: density 3.11 g/cm³ (X-ray density, X-ray diffraction).", "Measured: density 2.97 g/cm³ (measured directly)."], "structure": {"cell": {"a": 8.496, "b": 7.068, "c": 10.087, "beta": 120.51}, "sites": [["K", "2a", 0, 0, 0], ["Au", "2d", 0.5, 0, 0.5], ["N", "4e", 0.198, 0.246, 0.336], ["N", "4e", 0.3329, 0.6078, 0.1723], ["O", "4e", 0.0669, 0.1898, 0.7213], ["O", "4e", 0.2331, 0.706, 0.1975], ["O", "4e", 0.2546, 0.2051, 0.9685], ["O", "4e", 0.2851, 0.1064, 0.309], ["O", "4e", 0.3282, 0.6508, 0.0401], ["O", "4e", 0.4304, 0.0199, 0.7519]], "relaxed_in": "r²SCAN", "starting_structure": "a calculated one from the Materials Project"}, "ground_state": {"method": "r²SCAN", "program": "dft", "energy_above_hull_meV_per_atom": 0, "magnetic_order": "none"}, "notes_on_the_results": {"notes": ["The crystal is so anisotropic that its polycrystal's shear modulus, and what follows from that, is only a rough guide."]}, "run_times": {"this_property": ["r²SCAN relaxation in a fixed cell for the elastic constants, 9 runs (36 atoms, 36 k-points): from 21 s (2 steps) to 96 s (9 steps) on 16 vCPUs (Intel Xeon), summing to 9.8 min."]}}